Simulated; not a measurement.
{"fragment": "H", "formula": "H", "covered_by": "Br*, 10 in the cell, or 7.2 a nm²", "face": "Al₃Ta(110)", "about": "Part of a network of reactions for the thermal atomic layer deposition of Al3Ta on itself. The slab was cut from the crystal at rev-vdW-DF2's lattice (a = 3.846, c = 8.550 Å), and is 8.1 Å thick, with its lowest 57% of atoms held and Al outermost. In rev-vdW-DF2 it had the lowest surface energy of 23 endings of 9 low-index faces that aren't polar, each in its smallest cell, at chemical potentials midway between those of the film's equilibria with its two neighbouring solids. In rev-vdW-DF2's tests of this slab with Cl, CO and an adatom, a finer k-mesh than the energies' moved an energy of adsorption by up to 0.01 eV (0.7%), a wider cell (where the site was the same) by 0.01 eV (0.6%), and more held layers by 0.04 eV (2.3%), where the percentages are of those energies' mean size.", "method": "Plane-wave PAW DFT in our DFT code. rev-vdW-DF2 made the structures and vibrations, from starts that learned potentials proposed, and r²SCAN+rVV10, optB88-vdW and RPBE are single points on those structures. optB88-vdW is close kin to rev-vdW-DF2, so their agreement shows little. RPBE has no dispersion, so it binds large fragments too weakly, to the slab and to each other. A star marks what is adsorbed. Energies are electronic, with no zero-point energy unless they say so. PET-MAD ran with D3 dispersion. The slab is Al66Ta18, with its lowest 48 atoms held, in a cell of 1.40 nm² by 25 Å, with a dipole correction. Its k-mesh is 2×2 shifted for structures and 3×3 for energies, which are extrapolated from a Gaussian smearing of 0.2 eV. Each energy had a search for lower electronic states. rev-vdW-DF2's also tested for a magnet, and the other methods have spin only where it found one. In a bond or a structure the slab's atoms are marked (s) and the layer's (l), and z is from the slab's highest atom under the layer alone. Atoms count as bonded within 1.22 times the sum of their covalent radii plus 0.1 Å, and hollows of different stacking aren't told apart. Wavenumbers are with the slab held still, so by the reduced mass the stretch of a bond to one of its atoms is too low, by up to about half where that atom is much the lighter. The layer is held still too, so the stretch of a heavy atom's bond to one of its light atoms can be several times too low. The layer's copies are spectators, and whatever the equation names is added to them. Every structure has that same count, which stay whole on the slab but are arranged anew, and its energy is taken against the layer alone, as its own search arranged it, which needn't be the lowest way. What is added can squeeze the spectators into the rest of a small cell, which can cost more than on a wide face at this coverage. Only a metal atom that is added, bare or in a complex, may bond to spectators, and not if one of its ligands is their like. Any other bond to one counts as another species, and so as another step. Whether such a layer would form, or last at a process's temperature, isn't tested here.", "the_layer_alone_in_rev-vdW-DF2": {"copies_by_their_bonds": {"Br to 2 Al": 8, "Br to 2 Al and 1 Ta": 1, "Br to 1 Al": 1}, "it_rebuilds_the_face": "It moves atoms of the slab by up to about 1.6 Å."}, "known_errors": ["Against 9 binding energies of H, O and small molecules on Ru, Rh and Ir, derived from measurements, the mean absolute error was 0.33 eV (29% of the mean size) in rev-vdW-DF2, 0.49 (43%) in r²SCAN+rVV10, 0.33 (29%) in optB88-vdW and 0.29 (25%) in RPBE. In rev-vdW-DF2, all of them were too strong. RPBE's error is mostly that of NH₃ and two alkanes, which it binds too weakly or not at all. In rev-vdW-DF2, 7 differences between them of over 0.2 eV (0.61 on average) were 25% off, and 100% had the right sign. So rev-vdW-DF2 missed our pass mark (0.2 eV and 25%, with differences under 50% off and 85% right in sign). Trends between faces are barely tested. No measured case had a halogen, a precursor or a large ligand, or was on Mo or a compound.", "That check is of clean faces. Among spectators only two values were checked, water's binding among O on Ru and CO's barrier to burning among O on Rh (with 0.44 of a layer, against the measured 0.5), and the mean absolute error was 0.18 eV (20% of the mean size) in rev-vdW-DF2, 0.33 (37%) in r²SCAN+rVV10, 0.18 (21%) in optB88-vdW and 0.27 (30%) in RPBE. These are too few for a pass.", "A lower arrangement may exist. A fragment that is no step's reactant has seldom had such a start.", "Of 161 random states and tops on covered faces, a search twice as long from another seed found one lower by over 0.1 eV for 29 (18%), by 1.12 eV at most, and only a higher one for 25. It found one for 1 of the 2 that had none.", "In 14 random cases with no spin in the narrower cells, VASP's r²SCAN+rVV10 gave the saddles' heights over their two ends within 0.008 eV of this program's on average (1.0% of their mean size), and 0.04 eV at worst."], "search": "The learned potential PET-MAD relaxed 124 starts, and then 64 changes to the lowest. Some were set aside, as it bonded to a spectator (7 starts); one of the slab's atoms left its site (5 starts); a spectator rose out of contact with the slab (2 starts). Another learned potential relaxed the lowest again. DFT relaxed 5 of the proposed structures.", "reaction": "0.5 H2(g) → H*", "its_energy_eV": {"covered": {"rev-vdW-DF2": -0.55, "r²SCAN+rVV10": -0.68, "optB88-vdW": -0.51, "RPBE": -0.38, "range": "0.30 eV, 57% of their mean size (0.17 eV without RPBE)", "signs": "agree"}, "clean": {"rev-vdW-DF2": 0.06, "r²SCAN+rVV10": 0.05, "optB88-vdW": 0.05, "RPBE": 0.14}}, "rise_from_the_clean_face_eV": {"rev-vdW-DF2": -0.61, "r²SCAN+rVV10": -0.73, "optB88-vdW": -0.56, "RPBE": -0.52, "range": "0.21 eV, 35% of their mean size (0.17 eV without RPBE)", "signs": "agree"}, "in_rev-vdW-DF2": {"bonded": "H to 1 Al and 1 Ta", "bonded_on_the_clean_face": "H to 2 Al", "bonds_to_the_slab_Å": {"H1–Ta(s)": [1.84], "H1–Al(s)": [2.0]}, "bader_charge_e": -0.6, "work_function_eV": {"the_layer_alone": 5.25, "with_it": 5.19}, "wavenumbers_cm-1": "327 532 1610", "to_the_nearest_spectators_Å": ["H1–Br(l) 2.89", "H1–Br(l) 3.50", "H1–Br(l) 3.58"], "structure_Å": "H1 0.00 0.00 -0.46; Ta(s) -0.29 0.49 -2.21; Al(s) 1.10 -1.65 -0.77; Br(l) -0.40 -2.37 1.14; Br(l) 2.84 -1.11 1.25; Br(l) 2.09 2.36 1.23"}, "notes_on_the_results": {"doubts": ["H*, with the layer, moves an atom of the slab by about 1.58 Å, so it doesn't simply lie on the face as that was cut."]}, "run_times": ["a search for a fragment's layers with the learned potential PET-MAD (100 atoms): 2,437 s on 16 vCPUs (AMD EPYC).", "anneals by molecular dynamics, and relaxations with a learned potential, and not DFT (94 atoms): 85 s on one shared H100.", "relaxations with a learned potential, and not DFT, 2 runs (94 to 95 atoms): 1 to 2 s each on one shared H100.", "rev-vdW-DF2 relaxation of a slab in our DFT code, 9 runs (94 to 95 atoms): 61 to 178 s each on 16 vCPUs (AMD EPYC, Intel Xeon).", "rev-vdW-DF2 single point on a slab in our DFT code, with a search for lower electronic states, 3 runs (94 to 95 atoms): 33 to 289 s each on 16 vCPUs (AMD EPYC, Intel Xeon).", "a search for a fragment's poses with the learned potential PET-MAD (85 atoms): 38 s on 16 vCPUs (Intel Xeon).", "a search for a fragment's poses among spectators with the learned potential PET-MAD (95 atoms): 479 s on 16 vCPUs (AMD EPYC).", "r²SCAN+rVV10 single point on a slab in our DFT code, with a search for lower electronic states, 2 runs (94 to 95 atoms): 156 to 240 s each on 16 vCPUs (AMD EPYC).", "optB88-vdW single point on a slab in our DFT code, with a search for lower electronic states, 2 runs (94 to 95 atoms): 71 to 72 s each on 16 vCPUs (AMD EPYC, Intel Xeon).", "RPBE single point on a slab in our DFT code, with a search for lower electronic states, 2 runs (94 to 95 atoms): 35 to 113 s each on 16 vCPUs (AMD EPYC, Intel Xeon).", "rev-vdW-DF2 force constants of an adsorbate by finite differences in our DFT code (95 atoms): 185 s on 16 vCPUs (Intel Xeon)."]}